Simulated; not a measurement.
{"formula": "YbBr3", "space_group": "C2/m", "property": "orbital make-up of the electronic states", "method": {"name": "r²SCAN+rVV10, with Löwdin's projections of the states", "program": "our DFT code", "known_error": "In our tests on 61 crystals, our DFT code and VASP agreed within 0.05 eV on a centre and 1 point on a share nine times in ten, but another choice of orbitals often changes a share by 10 to 60% of itself, and typically moves a centre by 0.1 eV, or by 0.3 for an early metal's d and 0.7 for a metal's p."}, "notes": ["Our DFT code projects the states on free atoms' orbitals, made orthogonal by Löwdin's method, and our own script averages over energy, so counts and shares are approximate.", "A shell's centre is the mean energy of the middle 80% of its filled states, over all its element's atoms, and its marks are the means around their 10% and 90% points. Its count includes its share of the bonds, so a formally empty shell has one too.", "Energies are from the valence-band top, and states are counted down to −12 eV, or −17 for Yb 5d and Br 4p. A shell may have gaps between its marks, so its centre is a mean and needn't be a level. Weight in a distant band can pull a mark far out, and the centre too.", "The shares of the highest filled and the lowest empty state are means over any states that are degenerate with them. Those within 0.3 eV can differ, since a flatter band nearby can outweigh that state.", "The rest of the states lies in shells that aren't named, such as most elements' outer s, or in no orbital, as between the atoms. Most metals' empty p shells aren't projected on, so their neighbours' counts and shares take in part of that weight.", "The d shell of Yb is wide enough to take in part of the neighbours' states, so its weight in the filled states can be too high.", "These states are calculated without spin–orbit coupling, which would split Br 4p and Yb 4f, and could mix or swap the make-up of the band edges.", "The remaining notes are on the crystal's structure and ground state.", "r²SCAN binds trivalent Yb too weakly, by about 0.6 eV for each Yb atom beyond its usual error, and divalent YbCl₂ by 0.4, in our tests against measurement. It also puts Yb's filled 4f levels too high, which narrows the gap of a compound of divalent Yb or closes it.", "The ground state's two gaps alone don't show whether spin–orbit coupling has inverted the bands.", "Beside the open 4f shell of trivalent Ce, Eu or Yb, the gap in r²SCAN+rVV10 usually opens at the 4f levels, and was 4 to 8 times too narrow in our tests on five oxides.", "With spin–orbit coupling a gap in r²SCAN+rVV10 is usually too narrow, unless the bands are inverted, so it needn't be nearer the real one than the gap without.", "r²SCAN+rVV10 can choose the wrong magnetic order, or give one to a crystal that really has none."], "caution": "The crystal's structure or ground state is in some doubt; see the notes after the results.", "values": {"filled_shells": {"Yb 5d": {"electrons_per_atom": 1.9, "centre_eV": null, "lower_mark_eV": null, "upper_mark_eV": -1.0}, "Yb 4f": {"electrons_per_atom": 13.2, "centre_eV": -1.58, "lower_mark_eV": -2.3, "upper_mark_eV": -0.7}, "Br 4p": {"electrons_per_atom": 5.3, "centre_eV": -1.36, "lower_mark_eV": -2.6, "upper_mark_eV": -0.3}}, "shares_within_0.3_eV_of_the_valence_band_top_percent": {"Br 4p": 84, "Yb 4f": 14, "Yb 5d": 1, "the rest": 1}, "shares_within_0.3_eV_of_the_conduction_band_bottom_percent": {"Yb 4f": 77, "Br 4p": 23}, "shares_of_the_highest_filled_state_percent": {"Br 4p": 85, "Yb 4f": 14, "the rest": 1}, "shares_of_the_lowest_empty_state_percent": {"Yb 4f": 91, "Br 4p": 8}}, "structure": {"cell": {"a": 7.006, "b": 12.118, "c": 6.613, "beta": 110.62}, "sites": [["Yb", "4g", 0, 0.1662, 0], ["Br", "4i", 0.2364, 0, 0.2511], ["Br", "8j", 0.247, 0.1715, 0.7543]], "relaxed_in": "r²SCAN+rVV10", "starting_structure": "a guess, made by putting other elements into another crystal's structure, and relaxing or resizing it with learned potentials"}, "ground_state": {"method": "r²SCAN+rVV10", "program": "our DFT code", "energy_above_hull_meV_per_atom": 0, "magnetic_order": "antiferromagnetic", "kind_of_order_is_decided_in_this_method": false}, "notes_on_the_results": {"notes": ["Part of Yb 5d lies far down, among the s bands, which pull its lower mark down to −13.6 eV, and can pull its centre too, which comes out at −4.35 eV, so neither is given as a value.", "The remaining notes are on the crystal's structure and ground state.", "The magnetic order is undecided, since the states that were compared may fill their orbitals differently."]}, "run_times": {"this_property": ["Our DFT code, r²SCAN+rVV10 single point with density of states (8 atoms, 5×5×5 k-mesh, 900-point k-mesh for the density of states, spin-polarised): 3.0 min on 16 vCPUs (Intel Xeon)."]}}